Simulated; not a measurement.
{"formula": "Ca5In2", "space_group": "R-3m", "property": "optical response and colour of a metal", "method": {"name": "r²SCAN", "program": "dft", "known_error": "In our tests on 21 metals, its reflectance near 633 nm missed the measured one by 4 percentage points in the median, but by 19 to 28 in copper, TiN and AuAl₂, and in an earlier test by 38 in VN."}, "notes": ["The spectrum is that of independent particles, without local fields or spin–orbit coupling. The free electrons' damping isn't calculated, but taken as 0.1 eV. The transitions between bands are smeared by 0.1 eV, and their lifetimes, which would smooth peaks and dips, are left out.", "A reflectance is a flat surface's at normal incidence, and the colour is that of its mirror reflection in daylight. They and ε are means over polarisations. The film is free-standing and has that mean ε, and the sunlight is AM1.5G. The sphere is far smaller than the wavelength, and a value for a range is a mean over photon energy."], "caution": "Some of these results are doubtful; see the notes after them.", "values": {"unscreened_plasma_energy_of_free_electrons_eV": null, "polarisation_of_plasmon_and_onset": "none, as they are those of the mean ε", "lowest_plasmon_eV": null, "interband_onset_eV": null, "reflectance_percent": {"450 nm": 46, "550 nm": 51, "633 nm": 56, "650 nm": 56}, "permittivity_at_633_nm": {"ε1": -4.2, "ε2": 15}, "interband_ε2": {"0.5 eV": 25, "0.75 eV": 28, "1 eV": 27, "1.25 eV": 27, "1.5 eV": 20, "2 eV": 14, "3 eV": 7.1, "5 eV": 3.1}, "plasmonic_quality_−ε1/ε2_at_633_nm": 0.27, "colour_CIELAB": {"L*": 77, "a*": 0, "b*": 5, "C*": 5}, "sunlight_absorbed_by_an_opaque_piece_percent": 48, "daylight_through_a_10_nm_film_percent": 34, "width_of_hyperbolic_range_eV": 0.0, "absorption_of_a_small_sphere_in_water_um2_per_um3": {"400 to 700 nm": 27, "700 to 1350 nm": 5.5}, "mean_interband_ε2_from_800_to_2500_nm": 26}, "structure": {"cell": {"a": 5.523, "c": 26.611}, "sites": [["Ca", "3a", 0, 0, 0], ["Ca", "6c", 0, 0, 0.1334], ["Ca", "6c", 0, 0, 0.3891], ["In", "6c", 0, 0, 0.2581]], "relaxed_in": "r²SCAN", "starting_structure": "a calculated one from the Alexandria database"}, "ground_state": {"method": "r²SCAN", "program": "dft", "energy_above_hull_meV_per_atom": 12, "magnetic_order": "none"}, "notes_on_the_results": {"notes": ["In this method it is a semimetal, whose few free carriers depend on how the Fermi level is smeared. Their plasma energy comes out about 0.9 eV (0.9 across c and 0.8 along c), which is too rough to count as a value, and the plasmon gets none either.", "Up to 8 eV, the mean ε₂ of the transitions between bands has local peaks of 28 at 0.7 eV and 3.9 at 5.6 eV. It is already over 1 at 0.3 eV, the lowest energy that is looked at, so no onset is given.", "Between 0.5 and 5 eV, a small sphere of it in water absorbs with its most prominent peak at 4.91 eV, where its cross-section for each volume is 138 μm² per μm³ and ε is −2.2 + 3.3i. The sphere's plasmon needs ε₁ near −3.5 and a small ε₂.", "From 3.53 eV to 4.00 eV, ε₁ is negative for one polarisation and positive for another, and that is the widest of several such stretches. But to count as hyperbolic it has to be larger in size than ε₂ in both, and no such range is 0.05 eV wide. Within that stretch it comes nearest at 3.78 eV, where ε is −2.1 + 5.4i across c and 2.3 + 5.8i along c.", "The remaining notes are on the crystal's structure and ground state.", "The ground state's bands, in r²SCAN, touch or overlap only slightly, and that functional can close a real gap."]}, "run_times": {"this_property": ["r²SCAN single point with independent-particle optics (7 atoms, 256 k-points, 127 bands, k·p interpolation between the k-points): 2.4 min on 4 vCPUs (Intel Xeon)."]}}